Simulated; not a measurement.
{"formula": "Fe2Rh", "space_group": "I4/mmm", "property": "Bader charges", "method": {"name": "r²SCAN, with Bader's analysis of the density", "program": "our DFT code", "known_error": "In our tests on over 100 crystals, our DFT code's and VASP's mean charges of an element differed by 0.01 e in the median, and by about 0.3 e at most, in perchlorates, where our DFT code's match a calculation with all the electrons."}, "notes": ["A Bader charge is not an oxidation state: in a salt it's usually smaller, and in an alloy it also counts how the atoms share the space.", "Our own script averages the atoms' charges, and gives any maximum of the density on a bond between two like atoms of a non-metal or metalloid to those atoms.", "Electrons between the atoms, as in an electride, count as an atom's unless the density has a maximum there.", "The remaining notes are on the crystal's structure and ground state.", "r²SCAN puts the magnetic metals Cr, Fe and Co too low in energy beside many of their compounds, so one that has been made can seem unstable, most of all where that element is among its competing phases.", "r²SCAN can give a metal moments that are too large, or that the real one lacks, and can choose the wrong order."], "caution": "The crystal's structure or ground state is in some doubt; see the notes after the results.", "values": {"mean_charges_e": {"Fe": 0.34, "Rh": -0.68}, "mean_basin_volumes_Å3": {"Fe": 11.1, "Rh": 16.3}}, "structure": {"cell": {"a": 2.925, "c": 9.016}, "sites": [["Fe", "4e", 0, 0, 0.3296], ["Rh", "2a", 0, 0, 0]], "relaxed_in": "r²SCAN", "starting_structure": "a calculated one from the Open Quantum Materials Database"}, "ground_state": {"method": "r²SCAN", "program": "our DFT code", "energy_above_hull_meV_per_atom": 3, "magnetic_order": "ferromagnetic"}, "notes_on_the_results": {"notes": ["The remaining notes are on the crystal's structure and ground state.", "The ground state leaves out spin–orbit coupling, which is strong on Rh, and can change or remove the moments, and with them the order and any gap."]}, "run_times": {"this_property": ["Our DFT code, r²SCAN single point with Bader charges (3 atoms, 6,561 k-points, spin-polarised): 62 s on 4 vCPUs (AMD EPYC)."]}}